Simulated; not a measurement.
{"formula": "Rb3AsSe4", "space_group": "Pnma", "property": "band gap", "method": {"name": "HSE06, without phonons or spin–orbit coupling, but for the values that name the coupling", "program": "dft", "known_error": "In our tests on 150 semiconductors to which it gave 1 to 4 eV, HSE06 missed the measured gap by 0.3 eV on average, and was up to about 1 eV too narrow in ionic ones."}, "values": {"band_gap_eV": 2.31, "gap_type": "direct", "valence_top_at": "Γ", "conduction_bottom_at": "Γ", "least_direct_gap_eV": 2.31, "band_gap_with_spin_orbit_eV": 2.3}, "structure": {"cell": {"a": 9.631, "b": 11.319, "c": 9.927}, "sites": [["Rb", "4c", 0.1479, 0.25, 0.0902], ["Rb", "8d", 0.0505, 0.5423, 0.305], ["As", "4c", 0.2265, 0.25, 0.5254], ["Se", "4c", 0.0098, 0.25, 0.4185], ["Se", "4c", 0.1948, 0.25, 0.7568], ["Se", "8d", 0.1537, 0.5793, 0.9664]], "relaxed_in": "r²SCAN+rVV10", "starting_structure": "a calculated one from the Materials Project"}, "ground_state": {"method": "r²SCAN+rVV10", "program": "dft", "energy_above_hull_meV_per_atom": 0, "band_gap_eV": 1.66, "magnetic_order": "none"}, "notes_on_the_results": {"notes": ["The gap with spin–orbit coupling is HSE06's, less the 0.01 eV that the coupling takes from the gap in r²SCAN on this structure."]}, "run_times": {"this_property": ["HSE06 single point with band energies (32 atoms, 4 k-points, bands at 4 k-points): 36 s on 32 vCPUs (AMD EPYC).", "r²SCAN single point (32 atoms, 8 k-points): 25 s on 4 vCPUs (Intel Xeon).", "r²SCAN single point (32 atoms, 36 k-points): 23 s on 16 vCPUs (AMD EPYC).", "r²SCAN single point with band energies (32 atoms, 8 k-points, bands at 46 k-points): 32 s on 16 vCPUs (AMD EPYC).", "r²SCAN single point with band energies (32 atoms, 8 k-points, bands at 4 k-points): 35 s on 4 vCPUs (Intel Xeon).", "r²SCAN+SOC single point with band energies (32 atoms, 8 k-points, with a search for the band edges over many further k-points): 60 s on 16 vCPUs (AMD EPYC).", "Together these used 54 vCPU-minutes.", "Of these, the runs added for a study of the band edges with spin–orbit coupling (methods run: r²SCAN, r²SCAN+SOC) used 35 vCPU-minutes.", "A calculation may also rest on runs that weren't added for it."]}}